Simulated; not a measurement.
{"fragment": "Ta(CH3)Cl2", "formula": "TaCH3Cl2", "face": "Al₃Ta(110)", "about": "Part of a network of reactions for the thermal atomic layer deposition of Al3Ta on itself. The slab was cut from the crystal at rev-vdW-DF2's lattice (a = 3.846, c = 8.550 Å), and is 8.1 Å thick, with its lowest 57% of atoms held and Al outermost. In rev-vdW-DF2 it had the lowest surface energy of 23 endings of 9 low-index faces that aren't polar, each in its smallest cell, at chemical potentials midway between those of the film's equilibria with its two neighbouring solids. In rev-vdW-DF2's tests of this slab with Cl, CO and an adatom, a finer k-mesh than the energies' moved an energy of adsorption by up to 0.01 eV (0.7%), a wider cell (where the site was the same) by 0.01 eV (0.6%), and more held layers by 0.04 eV (2.3%), where the percentages are of those energies' mean size.", "method": "Plane-wave PAW DFT. rev-vdW-DF2 made the structures and vibrations, from starts that learned potentials proposed, and r²SCAN+rVV10, optB88-vdW and RPBE are single points on those structures. optB88-vdW is close kin to rev-vdW-DF2, so their agreement shows little, and RPBE has no dispersion, so it binds large fragments too weakly. A star marks what is adsorbed. Each fragment is alone in its cell on a clean face, where a film that grows is crowded and rough. Energies are electronic, with no zero-point energy unless they say so. The slab is Al66Ta18, with its lowest 48 atoms held, in a cell of 1.40 nm² by 25 Å, with a dipole correction. Its k-mesh is 2×2 shifted for structures and 3×3 for energies, which are extrapolated from a Gaussian smearing of 0.2 eV. Each energy had a search for lower electronic states. rev-vdW-DF2's also tested for a magnet, and the other methods have spin only where it found one. Free molecules and solids were relaxed in rev-vdW-DF2 too, in cells and meshes of their own, and each method has one cutoff for them and the slab. Atoms count as bonded within 1.22 times the sum of their covalent radii plus 0.1 Å, and hollows of different stacking aren't told apart. Wavenumbers are with the slab held still, so by the reduced mass the stretch of a bond to one of its atoms is too low, by up to about half where that atom is much the lighter.", "search": "The learned potential PET-MAD relaxed 112 starts, which were made by docking it at random sites. It then tried 64 changes to the lowest. Another learned potential relaxed 144 more starts. DFT relaxed 5 of the proposed structures.", "known_errors": ["Against 9 binding energies of H, O and small molecules on Ru, Rh and Ir, derived from measurements, the mean absolute error was 0.33 eV (29% of the mean size) in rev-vdW-DF2, 0.49 (43%) in r²SCAN+rVV10, 0.33 (29%) in optB88-vdW and 0.29 (25%) in RPBE. In rev-vdW-DF2, all of them were too strong. RPBE's error is mostly that of NH₃ and two alkanes, which it binds too weakly or not at all. In rev-vdW-DF2, 7 differences between them of over 0.2 eV (0.61 on average) were 25% off, and 100% had the right sign. So rev-vdW-DF2 missed our pass mark (0.2 eV and 25%, with differences under 50% off and 85% right in sign). Trends between faces are barely tested. No measured case had a halogen, a precursor or a large ligand, or was on Mo or a compound.", "In all 26 whole reactions that were checked against tabulated enthalpies (of metal halides, carbonyls and RuO₄), all four methods put the way from the gaseous precursor to the film too far uphill, by a mean 1.6 to 1.9 eV a molecule (47% to 57% of the mean size). Their spread doesn't show this error, and how it's shared among the steps is unknown.", "A random 75 early fragments were searched again, about three times as hard and from another seed. In rev-vdW-DF2 that found a state over 0.1 eV lower (3% of a mean formation energy) in 6 of them, by at most 0.8 eV. The larger ones among them had had about 50 to 65 starts on PET-MAD, where later ones have 112."], "formation_energy_eV": {"reaction": "Ta(solid) + CH4(g) + 2 HCl(g) → Ta(CH3)Cl2* + 1.5 H2(g)", "rev-vdW-DF2": -2.08, "r²SCAN+rVV10": -2.23, "optB88-vdW": -2.25, "RPBE": -1.13, "range": "1.12 eV, 58% of their mean size (0.17 eV without RPBE)", "signs": "agree"}, "in_rev-vdW-DF2": {"bonded": "Ta to 4 Al and 1 Ta; C to 1 Al; Cl to 1 Al (×2)", "bonds_to_the_slab_Å": {"Ta1–Ta(s)": [2.62], "Ta1–Al(s)": [2.72, 2.77, 3.0, 3.0], "C2–Al(s)": [2.21], "Cl6–Al(s)": [2.43], "Cl7–Al(s)": [2.65]}, "own_bonds_Å": {"Ta1–C2": 2.31, "C2–H3": 1.11, "C2–H4": 1.1, "C2–H5": 1.12, "Ta1–Cl6": 2.55, "Ta1–Cl7": 2.4}, "bader_charge_e": -1.38, "bader_charges_e": {"Ta1": 0.7, "C2": -0.69, "H3": 0.02, "H4": 0.03, "H5": -0.0, "Cl6": -0.75, "Cl7": -0.69}, "work_function_eV": {"clean": 4.01, "with_it": 4.1}, "d_band_centre_of_the_bonded_atoms_when_clean_eV": 0.47, "largest_move_of_a_slab_atom_Å": 0.24, "wavenumbers_cm-1": "50 55 71 101 112 134 157 170 239 268 293 323 408 583 687 1215 1320 1393 2768 2910 2987", "poses_and_their_eV_above_it_on_the_structures_mesh": [["Ta to 4 Al and 1 Ta; C to 1 Al; Cl to 1 Al (×2)", 0.0], ["Ta to 4 Al and 1 Ta; Cl to 1 Al (×2)", 0.1]], "structure_Å": "Ta1 0.00 0.00 1.35; C2 -1.44 1.55 2.27; H3 -1.57 2.65 2.27; H4 -2.37 1.10 2.66; H5 -0.63 1.42 3.04; Cl6 -1.65 -1.60 2.45; Cl7 1.78 -1.24 2.37; Ta(s) -0.11 -0.19 -1.27; Al(s) -1.46 2.00 0.10; Al(s) 1.31 -2.35 0.01; Al(s) 1.32 2.08 0.20; Al(s) -1.48 -2.31 0.13"}, "run_times": ["a search for a fragment's poses with the learned potential PET-MAD (91 atoms): 424 s on 16 vCPUs (AMD EPYC).", "relaxations with a learned potential, and not DFT (91 atoms): 27 s on one shared H100.", "rev-vdW-DF2 relaxation of a slab, 6 runs (84 to 91 atoms): 35 to 474 s each on 16 vCPUs (AMD EPYC, Intel Xeon).", "rev-vdW-DF2 single point on a slab, with a search for lower electronic states, 3 runs (84 to 91 atoms): 18 to 260 s each on 16 vCPUs (AMD EPYC).", "r²SCAN+rVV10 single point on a slab, with a search for lower electronic states, 2 runs (84 to 91 atoms): 126 to 527 s each on 16 vCPUs (AMD EPYC, Intel Xeon).", "optB88-vdW single point on a slab, with a search for lower electronic states, 2 runs (84 to 91 atoms): 29 to 45 s each on 16 vCPUs (AMD EPYC).", "RPBE single point on a slab, with a search for lower electronic states, 2 runs (84 to 91 atoms): 28 to 43 s each on 16 vCPUs (AMD EPYC).", "rev-vdW-DF2 force constants of an adsorbate by finite differences in the DFT code, 2 runs (91 atoms): 320 to 364 s each on 16 vCPUs (AMD EPYC)."]}